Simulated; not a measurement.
{"formula": "AgCrZrS4", "space_group": "P2", "property": "magnetic ordering temperature, exchange couplings and magnons", "method": {"name": "r²SCAN fit to collinear orders' energies, with a classical Monte Carlo", "program": "The DFT code and UppASD 6.0.2", "known_error": "On insulators in our tests, it came within a quarter of the measured ordering temperature for 8 of 17, and was mostly too high."}, "notes": ["The couplings are from the energies of collinear orders, with the relaxed crystal held. 20 runs were made, in cells of up to 28 atoms. The k-meshes have 16 to 36 points.", "The magnons are from linear spin-wave theory without anisotropy.", "The Curie–Weiss temperature is much rougher than an ordering temperature, and can have the wrong sign where couplings compete.", "A coupling's neighbours are the number of such pairs that an atom of its first site has, on average.", "With the same couplings, quantum spins S would have mean-field and Curie–Weiss temperatures (S + 1)/S times as large as these classical ones.", "For Cr, Mn, Fe and Ni, r²SCAN's couplings are about 1.2 to 2.2 times too strong (judging by Alaei et al., arXiv:2504.15764). Classical spins order too low, which partly hides that in the temperature.", "An element's sites are numbered as they come in the structure.", "The remaining notes are on the crystal's structure and ground state.", "r²SCAN can choose the wrong magnetic order, or give one to a crystal that really has none."], "caution": "Some of these results are doubtful; see the notes after them.", "values": {"neel_temperature_K": 37, "mean_field_temperature_K": 101, "curie_weiss_temperature_K": 80, "model_keeps_the_order": true, "magnon_bandwidth_meV": 27, "fastest_magnon_speed_km_per_s": 3.1, "slowest_magnon_speed_km_per_s": 0.31, "mean_spins_with_what_they_induce_μB": {"Cr1": 3.0, "Cr2": 3.0}, "chief_couplings": [{"pair": "Cr1–Cr2", "distance_Å": 3.6, "neighbours": 2, "spins": "parallel", "J_meV": 9.3}, {"pair": "Cr1–Cr2", "distance_Å": 6.18, "neighbours": 2, "spins": "opposed", "J_meV": 0.41}, {"pair": "Cr1–Cr2", "distance_Å": 7.2, "neighbours": 2, "spins": "opposed", "J_meV": -0.28}, {"pair": "Cr1–Cr1", "distance_Å": 6.2, "neighbours": 2, "spins": "parallel", "J_meV": 0.9}, {"pair": "Cr1–Cr1", "distance_Å": 7.17, "neighbours": 2, "spins": "opposed", "J_meV": -2.1}, {"pair": "Cr2–Cr2", "distance_Å": 6.2, "neighbours": 2, "spins": "parallel", "J_meV": 3.8}, {"pair": "Cr2–Cr2", "distance_Å": 6.52, "neighbours": 2, "spins": "opposed", "J_meV": 0.47}, {"pair": "Cr2–Cr2", "distance_Å": 7.17, "neighbours": 2, "spins": "opposed", "J_meV": -1.2}]}, "structure": {"cell": {"a": 6.195, "b": 7.175, "c": 6.522, "beta": 95.22}, "sites": [["Ag", "1a", 0, 0, 0], ["Ag", "1a", 0, 0.4361, 0], ["Cr", "1b", 0, 0.0223, 0.5], ["Cr", "1d", 0.5, 0.2767, 0.5], ["Zr", "1b", 0, 0.5117, 0.5], ["Zr", "1d", 0.5, 0.7869, 0.5], ["S", "2e", 0.1789, 0.7804, 0.7224], ["S", "2e", 0.1982, 0.2585, 0.7137], ["S", "2e", 0.3048, 0.0393, 0.2905], ["S", "2e", 0.3225, 0.517, 0.2795]], "relaxed_in": "r²SCAN", "starting_structure": "a calculated one from the Alexandria database"}, "ground_state": {"method": "r²SCAN", "program": "dft", "energy_above_hull_meV_per_atom": 28, "magnetic_order": "antiferromagnetic"}, "notes_on_the_results": {"notes": ["They are fitted to E = −Σ J e·e over pairs of unit vectors, so a positive J favours parallel spins. There are 9 couplings, out to 7.2 Å, which take in those of longer bonds. Of the couplings, 1 is too small to tell from none, and taken as none. The fit misses the energies by 0.16 meV per spin, where those energies span 23 meV per spin.", "All of one atom's couplings add up to: Cr1 +24.4, Cr2 +27.6 meV. In such a sum each counts as positive where it favours this order. In the model, parallel spins lie 2.6 meV per spin above this order, with the structure held.", "In the model this order is stable against every small turn, so no spiral, canting or other order lies lower.", "In one direction its order has next to no stiffness, since its layers or chains are hardly coupled or since couplings cancel, and a lone layer or chain of such spins never quite orders. So the Monte Carlo's figure is only an estimate: the temperature at which the order spreads across the finite sample that was simulated, or across one of its layers. Whether and where the real crystal orders would depend on its anisotropy and on quantum fluctuations, which are left out.", "The remaining notes are on the crystal's structure and ground state.", "Another structure of this formula, one from the Materials Project in space group Imma, lies 22 meV per atom below the crystal.", "Without a U, the gap in r²SCAN of a compound with moments on an open d shell can be several times too narrow."]}, "run_times": {"this_property": ["r²SCAN single point, 18 runs (28 atoms, 16 k-points, spin-polarised): 8 to 28 s each on 16 vCPUs, summing to 6.1 min.", "r²SCAN single point, 2 runs (14 atoms, 36 k-points, spin-polarised): 30 to 32 s each on 4 vCPUs (Intel Xeon).", "UppASD, classical Heisenberg Monte Carlo temperature scan with the model's ground state and spin waves (4 spins and 22 couplings per cell, supercells of some thousands of spins): 21 s on 16 vCPUs (AMD EPYC).", "Together these used 1.8 vCPU-hours."]}}